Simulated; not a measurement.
{"property": "core-level binding energies and their shifts (XPS)", "surface": "bare Ta(110)", "species": "SiMe3(NMe2) ((dimethylamino)trimethylsilane), adsorbed whole. Its N is bonded to 1 Ta of the surface.", "structure_from": "r²SCAN+rVV10 in our DFT code relaxed it, after a search with a learned potential. It's the lowest structure found in which the adsorbate stays whole, and its reactions, which may lead lower, weren't searched for. In that functional it lies at -1.22 eV from the clean slab and the free adsorbate.", "series": ["Core levels after adsorption of trimethylsilyl compounds, Me3SiX, on bare Ta(110), changing the group X", "Core levels after adsorption of SiMe3(NMe2) on the close-packed faces of bare metals, changing the metal"], "slab": "The slab was cut from the bulk crystal, with 4 atomic layers. The lowest 2 are held at the bulk's places. Here its cell has 64 Ta, Si, 5 C, 15 H and N in all, on 1.23 nm², which makes 0.81 of the added species per nm².", "definition": "A binding energy is the energy that takes one electron out of that atom's core shell, with the other electrons relaxed and the nuclei held, as in the main line of an X-ray photoelectron spectrum (XPS). It counts from the Fermi level. For a shift from a gas, the clean face's work function is added. A shift is this line less the other, so that a positive one is a higher binding energy. Its initial-state part is the change in the depth of the shell's Kohn–Sham level without a hole, and its final-state part is the rest, which is negative where the hole is better screened. Satellites, multiplets and vibrations are left out.", "method": "Plane-wave PAW DFT in VASP 6.6.1, in r²SCAN, RPBE and PBEsol, all on that one structure, with a cutoff of 450 eV, real-space projectors, Gaussian smearing of 0.15 eV, a shifted 3×3 mesh, and the Coulomb kernel cut off across the vacuum. The PAW files are Ta_pv, Si_GW, C, H and N_GW. Each energy is the difference of two self-consistent total energies, with and without the hole (ΔSCF). The hole is spherical and has no spin, and the rest of the core is frozen. The runs have no spin. The electron goes to the Fermi level. Our own classical correction, for a charge and its mirror image with the calculated dipole, takes out the repulsion of the hole's periodic images. Charges are Bader's, from critic2, and count the hole's own. They're only a rough guide to a shift, since a hole makes its atom's basin swell, and the border between two atoms of one element moves easily. So a species' gain of Bader electrons overstates what the hole draws from the slab, most of all where its atom is bonded to the surface. A bond here is a distance within about 0.4 Å of the sum of two covalent radii.", "scale": "The calculation gives only differences, so each functional is made to match one measured line of each element, which no shift depends on: Si 2p3/2 at 107.1 eV in SiH4 gas (our estimate from the 107.3 eV that Ozaki et al., 2016 give for Si 2p, which we take for the doublet's centre); N 1s at 405.52 eV in NH3 gas (as given by Jana and Herbert, 2023); C 1s at 290.84 eV in CH4 gas (as given by Wang and Chong, 2025); Ta 4f7/2 at 21.6 eV from the Fermi level in tantalum (as given by the X-Ray Data Booklet).", "known_errors": "Our lab check was on faces of metals, clean and with atoms or small molecules. r²SCAN missed 19 measured shifts of the substrate's own top atoms by 0.07 eV on average, or 20% of their mean size (RPBE by 0.06 eV and PBEsol by 0.06 eV), and by 0.1 at most, and had the right sign in 15 of the 15 of 0.2 eV or more. It missed 34 binding energies by 0.20 eV on average, or 0.05% (RPBE by 0.26 eV and PBEsol by 0.27 eV), and by 0.7 at most. In a change of those from one species or surface to another it missed by 0.29 eV, or 23% of the changes' mean size. That met our own marks. It had no case like this one, with such a species on this sort of substrate, so these values' errors may be larger. On the molecules by which we chose the PAW files, r²SCAN's shifts differed on average from those of all-electron PySCF, whose whole core relaxes, by 0.18 eV for Si (7%; 6 molecules; 0.11 eV in the final-state part alone), 0.04 eV for N (1%; 8 molecules; 0.02 eV in the final-state part alone), 0.05 eV for C (1%; 10 molecules; 0.03 eV in the final-state part alone) and 0.19 eV for Ta (6%; 3 molecules; 0.07 eV in the final-state part alone). In tests on Al, Cu or Ru, a line moved by 0.02 eV on average and 0.07 at most with the holes twice as far apart, at the same coverage (6 holes, in PBEsol); by 0.01 eV on average and 0.02 at most with a finer k-mesh (6 holes, in PBEsol); by 0.04 eV on average and 0.14 at most with a cutoff of 600 eV and exact projectors (6 holes, in r²SCAN). At the top of a tall species the holes' distance moved one by 0.11 eV. No thicker slab of a metal was tested. No shift of a surface species from a free molecule was checked against measurements, and such a one also has the error of the face's vacuum level. The lines are for this coverage, and include the field of the species in the other cells. In three PBEsol tests outside metals, a quarter of the coverage moved a line by 0.14 to 0.37 eV, or 14 to 27% of the species' change to the vacuum level. A line also depends on its structure: bonds 0.02 Å shorter moved one molecule's Hf 4f by 0.22 eV.", "substrate": {"about": "Its own lines are of a hole in a supercell of 64 atoms of the bulk crystal, at the slab's calculated lattice. The scales' crystals have lattices of their own, so even a pure metal's line can differ a little from the one that sets its scale.", "binding_energy_eV": {"Ta 4f7/2": {"r²SCAN": 21.57, "RPBE": 21.57, "PBEsol": 21.57}}, "clean_face's_work_function_eV": {"r²SCAN": 4.89, "RPBE": 4.66, "PBEsol": 4.88}, "work_function_with_the_species_in_r²SCAN_eV": 3.44}, "lines": [{"line": "Si 2p3/2", "atom": "Si1", "which_is": "Si in SiMe3(NMe2), bonded to N and 3 C", "atoms_like_it_with_itself": 1, "bond_lengths_ang": {"N": [1.83], "C": [1.86, 1.86, 1.87]}, "height_over_the_clean_face's_outermost_heavy_atom_ang": 3.7, "binding_energy_eV": {"r²SCAN": 101.36, "RPBE": 101.32, "PBEsol": 101.27}, "shifts": [{"from": "free SiMe3(NMe2)'s Si bonded to N and 3 C", "eV": {"r²SCAN": 0.4, "RPBE": 0.19, "PBEsol": 0.29}, "initial-state_part_in_r²SCAN_eV": 2.29, "final-state_part_in_r²SCAN_eV": -1.89}], "in_r²SCAN": {"bader_charge_without_and_with_the_hole_e": [2.83, 2.04], "species'_gain_of_bader_electrons_with_the_hole": 0.44, "correction_for_the_hole's_images_already_included_eV": -0.07}}, {"line": "N 1s", "atom": "N2", "which_is": "N in SiMe3(NMe2), bonded to 2 C and Si, and to Ta of the surface", "atoms_like_it_with_itself": 1, "bond_lengths_ang": {"C": [1.49, 1.49], "Si": [1.83], "surface Ta": [2.39]}, "height_over_the_clean_face's_outermost_heavy_atom_ang": 2.7, "binding_energy_eV": {"r²SCAN": 399.72, "RPBE": 399.7, "PBEsol": 399.8}, "shifts": [{"from": "free SiMe3(NMe2)'s N bonded to 2 C and Si", "eV": {"r²SCAN": 0.87, "RPBE": 0.67, "PBEsol": 0.79}, "initial-state_part_in_r²SCAN_eV": 3.25, "final-state_part_in_r²SCAN_eV": -2.38}], "in_r²SCAN": {"bader_charge_without_and_with_the_hole_e": [-1.48, -1.32], "species'_gain_of_bader_electrons_with_the_hole": 0.39, "correction_for_the_hole's_images_already_included_eV": -0.03}}, {"line": "C 1s", "atom": "C3", "which_is": "C in SiMe3(NMe2), bonded to 3 H and Si", "atoms_like_it_with_itself": 3, "bond_lengths_ang": {"H": [1.09, 1.09, 1.09], "Si": [1.87]}, "height_over_the_clean_face's_outermost_heavy_atom_ang": 5.4, "doubt": "With a hole in every cell the work function is under 2 eV, so the species probably draws too many electrons. In one such test, putting the holes twice as far apart cut those by 30%, and the line by 0.11 eV. The hole draws much of an electron from the slab, although it lies over 4 Å above the surface. That state may be weak in a spectrum, whose main line would then lie higher.", "binding_energy_eV": {"r²SCAN": 285.31, "RPBE": 285.23, "PBEsol": 285.23}, "shifts": [{"from": "free SiMe3(NMe2)'s C bonded to 3 H and Si (the one at 289.62 eV in r²SCAN, 1.88 Å from its heavy neighbour)", "eV": {"r²SCAN": 0.57, "RPBE": 0.29, "PBEsol": 0.42}, "initial-state_part_in_r²SCAN_eV": 1.96, "final-state_part_in_r²SCAN_eV": -1.39}], "in_r²SCAN": {"bader_charge_without_and_with_the_hole_e": [-0.71, -1.41], "species'_gain_of_bader_electrons_with_the_hole": 0.54, "range_of_the_like_atoms'_initial-state_shifts_from_this_one_eV": [-0.15, 0.21], "correction_for_the_hole's_images_already_included_eV": -0.14}}, {"line": "C 1s", "atom": "C4", "which_is": "C in SiMe3(NMe2), bonded to 3 H and N", "atoms_like_it_with_itself": 2, "bond_lengths_ang": {"H": [1.09, 1.1, 1.1], "N": [1.49]}, "height_over_the_clean_face's_outermost_heavy_atom_ang": 3.2, "binding_energy_eV": {"r²SCAN": 285.86, "RPBE": 285.81, "PBEsol": 285.76}, "shifts": [{"from": "free SiMe3(NMe2)'s C bonded to 3 H and N", "eV": {"r²SCAN": -0.42, "RPBE": -0.62, "PBEsol": -0.5}, "initial-state_part_in_r²SCAN_eV": 2.0, "final-state_part_in_r²SCAN_eV": -2.42}], "in_r²SCAN": {"bader_charge_without_and_with_the_hole_e": [0.23, -0.83], "species'_gain_of_bader_electrons_with_the_hole": 0.41, "range_of_the_like_atoms'_initial-state_shifts_from_this_one_eV": [0.0, 0.08], "correction_for_the_hole's_images_already_included_eV": -0.03}}, {"line": "Ta 4f7/2", "atom": "Ta5", "which_is": "surface Ta bonded to 10 Ta, and to N of the species", "atoms_like_it_with_itself": 1, "bond_lengths_ang": {"Ta": "2.84 to 3.46", "species N": [2.39]}, "height_over_the_clean_face's_outermost_heavy_atom_ang": 0.3, "binding_energy_eV": {"r²SCAN": 22.3, "RPBE": 22.27, "PBEsol": 22.28}, "shifts": [{"from": "the substrate's own line", "eV": {"r²SCAN": 0.74, "RPBE": 0.7, "PBEsol": 0.71}, "initial-state_part_in_r²SCAN_eV": 0.86, "final-state_part_in_r²SCAN_eV": -0.12}], "in_r²SCAN": {"bader_charge_without_and_with_the_hole_e": [0.2, -0.48], "correction_for_the_hole's_images_already_included_eV": 0.0}}], "agreement_of_the_functionals": {"shifts_whose_sign_they_agree_on": 5, "shifts_whose_sign_they_disagree_on": 0, "their_mean_span": "0.19 eV, or 31% of the shifts' mean size"}, "clean_face's_top_atoms'_binding_energies_in_r²SCAN_eV": ["Ta bonded to 10 Ta, 0.0 Å deep: 21.91", "Ta bonded to 14 Ta, 2.2 Å deep: 21.58"], "structure": {"about": "In Å, with z along the outward normal. The atoms with lines are numbered, and the rest of the species and the slab's nearest atoms follow.", "cell_ang": [[11.41, 0.0, 0.0], [-3.803, 10.757, 0.0], [0.0, 0.0, 23.0]], "atoms": ["Si1 0.00 0.00 0.00", "N2 1.34 -0.82 -0.94", "C3 0.09 -0.56 1.78", "C4 2.63 -0.25 -0.48", "Ta5 1.16 -0.65 -3.32", "C 0.25 1.84 -0.04", "H 0.97 2.15 0.72", "H 0.61 2.24 -1.00", "H -0.70 2.34 0.17", "C -1.64 -0.57 -0.68", "H -2.37 -0.81 0.10", "H -1.54 -1.50 -1.27", "H -2.11 0.22 -1.30", "H -0.20 -1.61 1.92", "H -0.62 0.04 2.35", "H 1.07 -0.41 2.24", "C 1.36 -2.26 -0.56", "H 2.71 0.80 -0.75", "H 3.46 -0.79 -0.95", "H 2.74 -0.36 0.61", "H 0.40 -2.74 -0.78", "H 1.58 -2.38 0.51", "H 2.15 -2.78 -1.11", "Ta -1.73 -0.66 -3.55", "Ta 2.11 -3.36 -3.67", "Ta 0.20 2.00 -3.69", "Ta 4.00 -0.66 -3.69", "Ta 2.08 0.68 -5.86", "Ta 0.18 -1.99 -5.86", "Ta -2.71 2.07 -3.67", "Ta -0.79 -3.33 -3.71", "Ta 3.04 2.04 -3.69", "Ta 3.03 -2.00 -5.89", "Ta -0.77 0.67 -5.88", "Ta 6.82 -0.66 -3.66"]}, "run_times": ["the ground state of a slab in VASP, in PBEsol and then RPBE and then r²SCAN (86 atoms): 2,179 s on 16 vCPUs (AMD EPYC).", "a core hole of a slab in VASP, in PBEsol and then RPBE and then r²SCAN, 5 runs (86 atoms): 2,883 to 4,370 s each on 16 vCPUs (AMD EPYC, Intel Xeon)."]}